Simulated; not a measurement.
{"formula": "Sb0.5Bi1.5Se3", "space_group": "Pnma", "property": "random alloy", "of": {"alloy": "(Sb1-xBix)2Se3", "x": 0.75}, "method": {"name": "r²SCAN+rVV10 on a special quasirandom cell of 80 atoms, at 0 K and without the entropy of mixing; the gap is HSE06's without spin–orbit coupling, self-consistent on one k-point, plus what a dense mesh adds in the end members, and with degenerate band edges averaged", "program": "The DFT code, and icet 4.0 for the arrangement", "known_error": "In our tests on 56 compounds of Tl, Pb or Bi, HSE06 without spin–orbit coupling missed the measured gap by 0.5 eV on average, and was usually too wide; in 15 alloys, mostly of tetrahedral semiconductors, its bowing was 0.2 eV off on average."}, "notes": ["A point with no name holds a band edge of an end member, and in the alloy may lie on a valley's slope.", "Sb is spread evenly over 2 kinds of site, though real atoms may prefer one.", "The formation energy is relative to rhombohedral Bi, rhombohedral Sb and trigonal Se.", "Coordinates of k are in the reciprocal axes of the conventional cell."], "caution": "Some of these results are doubtful; see the notes after them.", "structure": {"cell": {"a": 11.994, "b": 4.089, "c": 11.555}, "sites": [[{"Sb": 0.25, "Bi": 0.75}, "4c", 0.0189, 0.25, 0.1708], [{"Sb": 0.25, "Bi": 0.75}, "4c", 0.3476, 0.25, 0.9609], ["Se", "4c", 0.053, 0.25, 0.6326], ["Se", "4c", 0.2145, 0.25, 0.3033], ["Se", "4c", 0.3738, 0.25, 0.5529]], "relaxed_in": "r²SCAN+rVV10", "starting_structure": "one between the relaxed Sb2Se3 and Bi2Se3, both begun in the structure of Sb2Se3, which is a measured one from the Crystallography Open Database"}, "values": {"band_gap_eV": 1.48, "band_gap_with_spin_orbit_eV": null, "gap_type": null, "valence_top_at": "near k = (0, 0, 0.18)", "conduction_bottom_at": "near k = (0, 0, 0.18)", "gaps_to_the_conduction_edge_at_other_points_eV": {"near k = (0, 0.14, 0)": 1.57, "near k = (0.27, 0.29, 0)": 1.6, "zone-boundary point k = (0.5, 0, 0)": 1.81}, "bowing_at_this_x_eV": 0.2, "end_members_gaps_in_this_structure_eV": {"Sb2Se3": 1.45, "Bi2Se3": 1.54}, "mixing_energy_meV_per_atom": 0.6, "interaction_parameter_eV_per_shared_site": 0.008, "formation_energy_eV_per_atom": -0.392, "density_g_per_cm3": 7.17, "volume_Å3_per_atom": 28.33, "volume_above_vegards_law_percent": 0.2}, "ground_state": {"method": "r²SCAN+rVV10", "program": "dft", "energy_above_hull_meV_per_atom": 9}, "notes_on_the_results": {"notes": ["The direct and indirect gaps are too close to tell which is the smaller.", "The gap with spin–orbit coupling has no value, since the coupling may have inverted r²SCAN+rVV10's bands, whose gap is 1.20 eV without it. Taken as it stands, the coupling's change of −0.43 eV would give 1.05 eV.", "Among measured and predicted phases the hull is of Bi2Se3 (R-3m) and another form of Sb2Se3 (Pnma), and lies 8 meV per atom below the end members in this structure, from which the mixing energy is taken.", "The structure is the supercell's average, in Sb2Se3's symmetry, and the atoms lie up to 0.15 Å from its sites. A learned potential took the relaxation's first steps, and DFT finished it.", "Another structure of this formula, one from Alexandria in space group P2_1/m, lies 15 meV per atom above the crystal."]}, "run_times": {"this_property": ["r²SCAN+rVV10 single point, 2 runs (20 atoms): 16 s (12 k-points) and 2.4 min (20 k-points, spin-polarised) on 4 vCPUs.", "r²SCAN+rVV10 relaxation (20 atoms, 20 k-points, 9 steps): 46 s on 16 vCPUs (Intel Xeon).", "r²SCAN+rVV10 relaxation (20 atoms, 84 k-points, 6 steps): 5 s on one H100 GPU.", "r²SCAN+rVV10 single point with band energies, 3 runs (20 atoms, 20 k-points): from 31 s (bands at 41 k-points) to 59 s (bands at 37 k-points) on 4 vCPUs, summing to 2.2 min.", "r²SCAN+rVV10+SOC single point with band energies (20 atoms, 12 k-points, bands at 15 k-points): 2.5 min on 4 vCPUs (Intel Xeon Platinum 8375C).", "The learned potential PET-MAD, first guess at the structure, which DFT may not use (20 atoms): 19 s on 4 vCPUs (AMD EPYC).", "r²SCAN+rVV10 single point, 3 runs (20 atoms): from 22 s (32 k-points) to 36 s (20 k-points, spin-polarised) on 4 vCPUs (AMD EPYC), summing to 82 s.", "r²SCAN+rVV10 relaxation, 3 runs: from 15 s (20 atoms, 84 k-points, 2 steps) to 3.1 min (80 atoms, 2×2×2 k-mesh, 7 steps) on 16 vCPUs (AMD EPYC), summing to 3.8 min.", "r²SCAN+rVV10 single point with band energies, 5 runs: from 17 s (20 atoms, 20 k-points, bands at 22 k-points) to 50 s (80 atoms, 1 k-point, bands at 5 k-points) on 16 vCPUs (AMD EPYC), summing to 2.3 min.", "r²SCAN+rVV10 single point with band energies, 2 runs (20 atoms, 4 k-points, bands at 6 k-points): 18 to 20 s each on 4 vCPUs (AMD EPYC).", "The learned potential PET-MAD, relaxations of the shaken end members, with the choice of their supercell (80 atoms): 34 s on 4 vCPUs (Intel Xeon).", "HSE06 single point with band energies, 2 runs (20 atoms, 32 k-points, bands at 6 k-points): 35 to 50 s each on 32 vCPUs (AMD EPYC).", "HSE06 single point with band energies, 2 runs (20 atoms, 4 k-points, bands at 6 k-points): 80 to 95 s each on 16 vCPUs (AMD EPYC).", "icet and the learned potential PET-MAD, search for a special quasirandom structure, and its relaxation to start DFT from (80 atoms): 96 s on 4 vCPUs (AMD EPYC).", "r²SCAN+rVV10+SOC single point with band energies, 3 runs: from 16 s (20 atoms, 4 k-points, bands at 6 k-points) to 1.9 min (80 atoms, 1 k-point, bands at 1 k-point) on 16 vCPUs (AMD EPYC), summing to 2.4 min.", "HSE06 single point with unfolded bands (80 atoms, 1 k-point, bands at 4 k-points): 42 min on 32 vCPUs (AMD EPYC).", "Together these used 27 vCPU-hours and 5 s of an H100.", "Of these, the runs added for a random alloy's supercell (methods run: r²SCAN+rVV10, a learned potential, HSE06, r²SCAN+rVV10+SOC) used 27 vCPU-hours and 5 s of an H100.", "A calculation may also rest on runs that weren't added for it.", "Its runs, timed or not, include those on its pure end members."]}}